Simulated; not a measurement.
{"formula": "Ti2NiAl", "space_group": "P4/mmm", "property": "orbital make-up of the electronic states", "method": {"name": "r²SCAN, with Löwdin's projections of the states", "program": "our DFT code", "known_error": "In our tests on 61 crystals, our DFT code and VASP agreed within 0.05 eV on a centre and 1 point on a share nine times in ten, but another choice of orbitals often changes a share by 10 to 60% of itself, and typically moves a centre by 0.1 eV, or by 0.3 for an early metal's d and 0.7 for a metal's p."}, "notes": ["Our DFT code projects the states on free atoms' orbitals, made orthogonal by Löwdin's method, and our own script averages over energy, so counts and shares are approximate.", "A shell's centre is the mean energy of the middle 80% of its filled states, over all its element's atoms, and its marks are the means around their 10% and 90% points. Its count includes its share of the bonds, so a formally empty shell has one too.", "Energies are from the Fermi level, and states are counted down to −12 eV, or −17 for Ti 3d and Al 3p. A shell may have gaps between its marks, so its centre is a mean and needn't be a level. Weight in a distant band can pull a mark far out, and the centre too.", "Densities of states are of both spins, and are converged to about 5%, except beside narrow peaks and in dips. Those at the Fermi level are averaged over about 0.1 eV, so beside a steep edge they take in its tail.", "The rest of the states lies in shells that aren't named, such as most elements' outer s, or in no orbital, as between the atoms. Most metals' empty p shells aren't projected on, so their neighbours' counts and shares take in part of that weight.", "The remaining notes are on the crystal's structure and ground state.", "r²SCAN can give a metal moments that are too large, or that the real one lacks, and can choose the wrong order."], "caution": "The crystal's structure or ground state is in some doubt; see the notes after the results.", "structure": {"cell": {"a": 2.765, "c": 7.705}, "sites": [["Ti", "2g", 0, 0, 0.2255], ["Ni", "1c", 0.5, 0.5, 0], ["Al", "1d", 0.5, 0.5, 0.5]], "relaxed_in": "r²SCAN", "starting_structure": "a calculated one from the Alexandria database"}, "values": {"filled_shells": {"Ti 3d": {"electrons_per_atom": 3.0, "centre_eV": -1.78, "lower_mark_eV": -4.0, "upper_mark_eV": -0.3}, "Ni 3d": {"electrons_per_atom": 8.8, "centre_eV": -2.38, "lower_mark_eV": -3.4, "upper_mark_eV": -1.2}, "Al 3p": {"electrons_per_atom": 2.5, "centre_eV": -3.1, "lower_mark_eV": -6.8, "upper_mark_eV": -0.9}}, "states_at_the_fermi_level_per_eV_per_atom": 0.61, "mean_states_per_eV_per_atom_in_ranges_from_the_fermi_level": {"−1.5 to 0 eV": 0.83, "−0.3 to 0 eV": 0.8, "0 to 0.3 eV": 0.72, "0 to 1.5 eV": 0.83}, "shares_at_the_fermi_level_percent": {"Ti 3d": 64, "Ni 3d": 21, "Al 3p": 5, "the rest": 10}, "states_at_the_fermi_level_per_eV_per_atom_of_its_element": {"Ti 3d": 0.78, "Ni 3d": 0.51, "Al 3p": 0.12}}, "ground_state": {"method": "r²SCAN", "program": "our DFT code", "energy_above_hull_meV_per_atom": 86, "magnetic_order": "ferrimagnetic", "kind_of_order_is_decided_in_this_method": false}, "notes_on_the_results": {"notes": ["Within 1.5 eV of the Fermi level the density of states, per eV and atom and averaged over about 0.1 eV, is highest (1.31) at +0.70 eV. It stays above half of that from +0.08 to +1.28 eV. Within 1.5 eV of the Fermi level it is lowest (0.50) at +1.35 eV.", "The remaining notes are on the crystal's structure and ground state.", "Another structure of this formula, one from Alexandria in space group I4/mmm, lies 62 meV per atom below the crystal.", "The magnetic order is undecided, since most of the net moment is that of Ni spins, alone or in chains or layers, on which the other spins' couplings largely cancel, and no order was obtained that differs only in that these alternate."]}, "run_times": {"this_property": ["Our DFT code, r²SCAN single point with density of states (4 atoms, 845 k-points, 5,184-point k-mesh for the density of states, spin-polarised): 4.0 min on 4 vCPUs (Intel Xeon).", "Our DFT code, r²SCAN single point with density of states (4 atoms, 2,527 k-points, 5,184-point k-mesh for the density of states, spin-polarised): 52 s on 16 vCPUs (Intel Xeon).", "Together these used 30 vCPU-minutes."]}}